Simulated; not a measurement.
{"formula": "La5Y3As8", "space_group": "R-3m", "property": "Bader charges", "method": {"name": "r²SCAN+rVV10, with Bader's analysis of the density", "program": "our DFT code", "known_error": "In our tests on over 100 crystals, our DFT code's and VASP's mean charges of an element differed by 0.01 e in the median, and by about 0.3 e at most, in perchlorates, where our DFT code's match a calculation with all the electrons."}, "notes": ["A Bader charge is not an oxidation state: in a salt it's usually smaller, and in an alloy it also counts how the atoms share the space.", "Our own script averages the atoms' charges, and gives any maximum of the density on a bond between two like atoms of a non-metal or metalloid to those atoms.", "Electrons between the atoms, as in an electride, count as an atom's unless the density has a maximum there."], "caution": "The crystal's structure or ground state is in some doubt; see the notes after the results.", "structure": {"cell": {"a": 8.542, "c": 20.905}, "sites": [["La", "3a", 0, 0, 0], ["La", "3b", 0, 0, 0.5], ["La", "9d", 0.5, 0, 0.5], ["Y", "9e", 0.5, 0, 0], ["As", "6c", 0, 0, 0.2543], ["As", "18h", 0.1636, 0.8364, 0.5864]], "relaxed_in": "r²SCAN+rVV10", "starting_structure": "a calculated one from the Alexandria database"}, "values": {"mean_charges_e": {"La": 1.66, "Y": 1.84, "As": -1.73}, "mean_basin_volumes_Å3": {"La": 22.4, "Y": 16.3, "As": 34.9}}, "ground_state": {"method": "r²SCAN+rVV10", "program": "our DFT code", "energy_above_hull_meV_per_atom": 18, "magnetic_order": "none"}, "notes_on_the_results": {"notes": ["The remaining notes are on the crystal's structure and ground state.", "The ground state's bands, in r²SCAN+rVV10, touch or overlap only slightly, and that functional can close a real gap."]}, "run_times": {"this_property": ["Our DFT code, r²SCAN+rVV10 single point with Bader charges (16 atoms, 6×6×6 k-mesh): 22 s on 16 vCPUs (AMD EPYC)."]}}